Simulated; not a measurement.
{"formula": "CaNb2Al4", "space_group": "I4/mmm", "property": "electric field gradients and quadrupole couplings", "method": {"name": "r²SCAN", "program": "dft", "known_error": "In our tests on 74 crystals, 83 quadrupole couplings of various elements lay typically 10% from the measured ones, and within 25% four times in five, though small ones can be far off."}, "notes": ["The gradients are for atoms at rest. Vzz is the tensor's principal value of largest size. A coupling is the size of eQVzz/h, for the isotope's tabulated quadrupole moment Q (Stone, IAEA, INDC(NDS)-0833, 2021)."], "caution": "Some of these results are doubtful; see the notes after them.", "structure": {"cell": {"a": 7.002, "c": 5.366}, "sites": [["Ca", "2a", 0, 0, 0], ["Nb", "4d", 0, 0.5, 0.25], ["Al", "8h", 0.3037, 0.3037, 0]], "relaxed_in": "r²SCAN", "starting_structure": "a calculated one from the Alexandria database"}, "values": {"sites": {"Ca": {"Vzz_1e21_V_per_m2": 1.02, "asymmetry": 0.0, "isotope": "43Ca", "quadrupole_coupling_size_MHz": 1.0, "highest_NQR_line_MHz": 0.215}, "Nb": {"Vzz_1e21_V_per_m2": -1.9, "asymmetry": 0.0, "isotope": "93Nb", "quadrupole_coupling_size_MHz": 14.7, "highest_NQR_line_MHz": 2.45}, "Al": {"Vzz_1e21_V_per_m2": -3.17, "asymmetry": 0.51, "Vzz_axis": "at right angles to c", "isotope": "27Al", "quadrupole_coupling_size_MHz": 11.2, "highest_NQR_line_MHz": 3.23}}}, "ground_state": {"method": "r²SCAN", "program": "dft", "energy_above_hull_meV_per_atom": 72, "magnetic_order": "none"}, "notes_on_the_results": {"notes": ["By Löwdin's projections, Al's p orbital along the axis of Vzz holds 0.86 electrons, and the two across it 0.71 each on average. These counts move charge from anions to cations, so they compare only between sites with like neighbours, and to about 0.03 electron. In our tests an imbalance of under 0.2 electron followed the gradient poorly.", "At Ca and Nb, a coarser mesh of k-points may change the gradient by up to a quarter, or by 0.04 × 10²¹ V/m² where it is small."]}, "run_times": {"this_property": ["r²SCAN single point with electric field gradients (7 atoms, 2,880 k-points): 6 s on 16 vCPUs (AMD EPYC).", "r²SCAN single point with electric field gradients (7 atoms, 1,536 k-points): 15 s on 4 vCPUs (AMD EPYC).", "r²SCAN single point (7 atoms, 9×9×9 k-mesh): 9 s on 4 vCPUs (AMD EPYC).", "Together these used 3.2 vCPU-minutes."]}}